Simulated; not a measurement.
{"formula": "Sr3AgAl3", "space_group": "C2/m", "property": "electric field gradients and quadrupole couplings", "method": {"name": "r²SCAN", "program": "dft", "known_error": "In our tests on 74 crystals, 83 quadrupole couplings of various elements lay typically 10% from the measured ones, and within 25% four times in five, though small ones can be far off."}, "notes": ["The gradients are for atoms at rest. Vzz is the tensor's principal value of largest size. A coupling is the size of eQVzz/h, for the isotope's tabulated quadrupole moment Q (Stone, IAEA, INDC(NDS)-0833, 2021). A site's number counts its element's sites in the structure's order."], "caution": "Some of these results are doubtful; see the notes after them.", "structure": {"cell": {"a": 11.318, "b": 4.949, "c": 15.75, "beta": 109.62}, "sites": [["Sr", "4i", 0.0267, 0, 0.2674], ["Sr", "4i", 0.1812, 0, 0.5758], ["Sr", "4i", 0.3439, 0, 0.8829], ["Ag", "4i", 0.3496, 0, 0.0993], ["Al", "4i", 0.0932, 0, 0.9623], ["Al", "4i", 0.3282, 0, 0.2655], ["Al", "4i", 0.4853, 0, 0.58]], "relaxed_in": "r²SCAN", "starting_structure": "a calculated one from the Alexandria database"}, "values": {"sites": {"Sr1": {"Vzz_1e21_V_per_m2": 1.4, "asymmetry": 0.63, "isotope": "87Sr", "quadrupole_coupling_size_MHz": 10.3, "highest_NQR_line_MHz": 1.67}, "Sr2": {"Vzz_1e21_V_per_m2": 1.29, "asymmetry": 0.2, "isotope": "87Sr", "quadrupole_coupling_size_MHz": 9.51, "highest_NQR_line_MHz": 1.58}, "Sr3": {"Vzz_1e21_V_per_m2": 3.42, "asymmetry": 0.21, "isotope": "87Sr", "quadrupole_coupling_size_MHz": 25.3, "highest_NQR_line_MHz": 4.19}, "Ag": {"Vzz_1e21_V_per_m2": 5.47, "asymmetry": 0.54}, "Al1": {"Vzz_1e21_V_per_m2": 1.31, "asymmetry": 0.17, "Vzz_axis": "at 84° to its shortest bond (to Al)", "isotope": "27Al", "quadrupole_coupling_size_MHz": 4.63, "highest_NQR_line_MHz": 1.38}, "Al2": {"Vzz_1e21_V_per_m2": 1.54, "asymmetry": 0.98, "isotope": "27Al", "quadrupole_coupling_size_MHz": 5.47, "highest_NQR_line_MHz": 1.45}, "Al3": {"Vzz_1e21_V_per_m2": 1.32, "asymmetry": 0.93, "Vzz_axis": "at 74° to its shortest bond (to Al)", "isotope": "27Al", "quadrupole_coupling_size_MHz": 4.67, "highest_NQR_line_MHz": 1.25}}}, "ground_state": {"method": "r²SCAN", "program": "dft", "energy_above_hull_meV_per_atom": 75, "magnetic_order": "none"}, "notes_on_the_results": {"notes": ["By Löwdin's projections, Al1's p orbital along the axis of Vzz holds 0.77 electrons, and the two across it 0.81 each on average; Al2's p orbital along the axis of Vzz holds 0.77 electrons, and the two across it 0.83 each on average; Al3's p orbital along the axis of Vzz holds 0.79 electrons, and the two across it 0.83 each on average. These counts move charge from anions to cations, so they compare only between sites with like neighbours, and to about 0.03 electron. In our tests an imbalance of under 0.2 electron followed the gradient poorly.", "At Sr1, Sr2, Sr3 and Ag, a coarser mesh of k-points may change the gradient by up to a quarter, or by 0.04 × 10²¹ V/m² where it is small.", "Where the asymmetry is near 1, Vzz's sign and axis say little."]}, "run_times": {"this_property": ["r²SCAN single point with electric field gradients, 2 runs (14 atoms): 14 s (240 k-points) and 24 s (540 k-points) on 16 vCPUs (AMD EPYC).", "r²SCAN single point (14 atoms, 240 k-points): 18 s on 16 vCPUs (Intel Xeon).", "Together these used 15 vCPU-minutes."]}}